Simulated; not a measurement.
{"formula": "GeSe2", "space_group": "I-42d", "property": "surface energy and band edges", "of": {"face": "(1 1 2)", "terminations": ["half a plane of Se, with Ge at 0.77 Å beneath it as cut", "half a plane of Se, with Ge at 2.33 Å beneath it as cut"]}, "method": {"name": "r²SCAN+rVV10 on a slab", "program": "dft"}, "notes": ["The cut leaves half of one plane on each side, and a face that ends in a whole plane can have very different values.", "The cut breaks 3.9 Ge–Se (2.37 Å) bonds per nm², for the two new faces together.", "The slab's two sides differ, so its energy and stress are their means, and any pair of numbers is in the order of the terminations.", "The slab is bare and stoichiometric. A learned potential (PET-OMat) chose its cut.", "The remaining notes are on the crystal's structure and ground state.", "The gap in r²SCAN+rVV10 is typically 20 to 30% too narrow, by our tests."], "caution": "Some of these results are doubtful; see the notes after them.", "values": {"mean_surface_energy_J_per_m2": null, "ionisation_energy_eV": null, "electron_affinity_eV": null}, "structure": {"cell": {"a": 5.798, "c": 9.629}, "sites": [["Ge", "4a", 0, 0, 0], ["Se", "8d", 0.2474, 0.25, 0.125]], "relaxed_in": "r²SCAN+rVV10", "starting_structure": "a calculated one from the Materials Project", "slab": {"atoms": 42, "thickness_A": 21.8, "surface_cell": {"a": 6.32, "b": 8.2, "gamma": 90.0}}}, "ground_state": {"method": "r²SCAN+rVV10", "program": "dft", "energy_above_hull_meV_per_atom": 0, "magnetic_order": "none"}, "notes_on_the_results": {"notes": ["As cut, the slab has an electric field inside, from a polar cut or from charge that passes between its sides, and it wasn't relaxed. Another termination of this face needn't have one. Such a field tilts a slab's levels, and makes its energy depend on its thickness. So its figures are unreliable, and none is given as a value."], "on_the_method": {"known_error": "None applies, since it gives no value."}}, "run_times": {"this_property": ["The learned potential PET-OMat, first guess at the structure, which DFT may not use (6 atoms): 12 s on 4 vCPUs (Intel Xeon).", "The learned potential PET-OMat, screening and relaxations of candidate slabs, 3 runs (at most 128 atoms): from 59 s (1 face) to 6.8 min (13 faces) on 16 vCPUs (AMD EPYC), summing to 9.1 min.", "r²SCAN+rVV10 single point, 13 runs: from 36 s (12 atoms, 735 k-points) to 6.1 min (84 atoms, 6 k-points, cell with vacuum) on 16 vCPUs, summing to 32 min.", "r²SCAN+rVV10 single point, 5 runs: from 9 s (12 atoms, 54 k-points) to 45 s (6 atoms, 1,323 k-points) on 4 vCPUs (AMD EPYC), summing to 1.8 min.", "r²SCAN+rVV10 single point (84 atoms, 35 k-points, cell with vacuum): 14 min on 32 vCPUs (AMD EPYC).", "r²SCAN+rVV10 relaxation in a fixed cell, 6 runs (cell with vacuum): from 4.7 min (36 atoms, 6 k-points, 9 steps) to 20 min (84 atoms, 4 k-points, 6 steps) on 16 vCPUs (AMD EPYC), summing to 64 min.", "r²SCAN+rVV10 single point with band energies, 3 runs (cell with vacuum): from 6.0 min (60 atoms, 8 k-points, bands at 18 k-points) to 24 min (84 atoms, 6 k-points, bands at 17 k-points) on 16 vCPUs, summing to 47 min.", "r²SCAN+rVV10 single point with band energies (6 atoms, 75 k-points, bands at 1 k-point): 6 s on 4 vCPUs (AMD EPYC).", "HSE06 single point with band energies (6 atoms, 75 k-points, bands at 7 k-points): 38 s on 16 vCPUs (AMD EPYC).", "HSE06 single point, 2 runs (cell with vacuum): 29 min (60 atoms, 2 k-points) and 4.3 h (36 atoms, 6 k-points) on 16 vCPUs.", "HSE06 single point (48 atoms, 4 k-points, cell with vacuum): 12 min on 32 vCPUs (AMD EPYC).", "Together these used 131 vCPU-hours.", "These runs were for 4 cuts of its faces together."]}}